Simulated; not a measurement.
{"material": "amorphous SiO₂/largely crystalline HfO₂ with an oxide layer of Nb", "family": "dipole layers between amorphous silica and largely crystalline hafnia", "design": {"dopant": "Nb", "codopant": null, "share": 50}, "added_cations_1e14_per_cm2": {"Nb": 7.26}, "method": "Learned potentials made this structure. NEP89 quenched the two films, and PET-MAD relaxed them, and then, with every mass set to 25 u, melted the middle of the stack at 5000 K, held it at 3200 K for 4.5 ps, cooled it to 1400 K in 9 ps and then to 100 K, and relaxed it. r²SCAN at 500 eV (PAW, Γ point, dipole correction) then relaxed it for up to 12 steps, towards 0.12 eV/Å. Atoms tagged 0 stayed where the potentials put them, and those tagged 2 moved as one body. The undoped stacks' and crystalline oxides' values were calculated beforehand in the DFT code, with the same PAW files. A threshold shift is the vacuum step of a blank, which is the same stack with a layer of HfO₂, less this stack's.", "check_against_measurements": "This method missed its check: for six elements, differences between mean shifts were 0.32 V off, where 0.25 was allowed and predicting no change gives 0.44. That supports a large change's direction, and not its size. The other quantities are unchecked. No measured shift was compared for Nb.", "limits": "There is no silicon channel, gate metal or fixed charge, and the layer was put at the interface by hand. The potentials have no explicit long-range electrostatics. PET-MAD's energies favour large dipoles more than r²SCAN's do, so it probably exaggerates differences between layers. The slab's free faces can set its gap. The melt's height is fixed by an assumed volume for each oxide, which the added thickness mostly repeats.", "note": "This is one small glass. Its step scatters from glass to glass by 0.6 to 1.2 V, depending on the layer, so only the mean of many is a prediction. A state's shares are as the DFT code divides it among the atoms, and another division would give other shares.", "zero_of_the_shifts": "The blank only adds HfO₂ to HfO₂, which should shift nothing, yet its vacuum step lies 0.26 ± 0.05 V from that of the stack with no layer, for an unknown cause. So the zero of these shifts is unsure by about that much, and those from the blank were mostly more negative than the measured ones. This layer's mean shift is negative from the blank and positive from the stack with no layer, so the calculation doesn't show which way it moves a threshold.", "threshold_shift_of_all_cells_V": {"mean": -0.194, "standard_error": 0.054, "cells": 128, "mean_from_the_stack_with_no_layer": 0.071}, "r2SCAN": {"vacuum_step_hafnia_less_silica_eV": -1.928, "slab_gap_eV": 3.466, "highest_filled_state_shares": {"O": 0.95, "Si": 0.0, "Hf": 0.04, "Nb": 0.01}, "lowest_empty_state_shares": {"O": 0.31, "Si": 0.0, "Hf": 0.05, "Nb": 0.64}, "threshold_shift_V": 0.302, "largest_force_left_eV_per_angstrom": 0.203, "dopants": {"Nb": {"effective_coordination_number": 4.54, "oxygen_bond_angstrom": 1.904, "share_of_its_oxygens_on_Si": 0.28, "share_of_its_oxygens_on_Hf": 0.5}}, "Si_O_Si_bridges": 42, "oxygens_on_one_Si": 12, "O_O_bonds": 0}, "structure_from_the_learned_potentials": {"cell_angstrom": [10.5, 10.5, 30.0], "elements": "O Si O O O O O O O O O O O Si Si Si O O Si Si O O O O Si Si O Si Si O Si O Si O O O O Si O Si Si O O O Si O O O O O Si O O O O O O O Si O Si O Si O O Si Si Si Si O O O O Hf O O O Hf O O O Hf O O Hf O O Hf Hf O O Hf O O O O Hf O O O O Hf Hf O Hf O Hf Hf O Hf O O O Hf O O Hf O O Hf O O O Hf Hf O Hf O O O O Hf Hf O O Hf O O O O O Hf O O Nb O Nb O Nb O O O O Nb Nb O O O O O Nb O O O O O Nb Nb O O O O", "tags": "1001100011101111001100100000111001101100011111010110100111100001110011001211212221112211222111111221212222212112122211212211211122122112211122211111111111111111111111111111", "positions_angstrom": [[7.096, 10.405, 12.706], [8.002, 7.991, 6.173], [7.133, 3.147, 7.544], [7.862, 6.628, 9.634], [2.165, 6.645, 10.97], [8.863, 3.274, 5.636], [6.727, 7.056, 5.786], [1.797, 2.548, 8.623], [9.555, 0.185, 11.975], [2.322, 9.452, 19.143], [4.423, 4.815, 12.852], [3.029, 1.208, 6.709], [1.788, 1.874, 12.674], [5.596, 10.228, 12.205], [10.063, 4.179, 11.025], [2.115, 1.204, 17.398], [7.755, 9.486, 5.511], [6.931, 1.698, 5.287], [4.732, 4.584, 11.287], [2.31, 8.129, 11.526], [6.109, 5.636, 7.919], [7.339, 0.576, 7.647], [0.622, 4.941, 10.04], [2.779, 5.827, 8.525], [5.842, 5.8, 6.332], [6.678, 1.872, 8.414], [9.803, 2.257, 8.092], [6.895, 0.259, 6.089], [4.679, 9.116, 9.655], [2.723, 7.949, 13.071], [10.284, 9.859, 10.783], [10.271, 7.116, 8.304], [10.006, 3.238, 6.773], [2.611, 10.363, 14.624], [5.844, 3.408, 11.23], [5.298, 10.439, 6.091], [5.502, 5.802, 10.565], [7.399, 3.014, 11.049], [10.113, 4.796, 7.219], [2.876, 5.554, 6.925], [8.895, 7.682, 8.962], [7.316, 1.908, 9.875], [8.452, 4.199, 10.67], [5.62, 10.053, 10.591], [8.397, 0.817, 12.89], [10.488, 2.645, 10.69], [8.03, 8.326, 7.758], [3.297, 4.318, 10.566], [1.516, 6.285, 6.34], [4.598, 0.968, 12.568], [10.149, 4.854, 14.166], [4.183, 9.732, 8.256], [9.583, 6.193, 14.974], [0.881, 2.665, 6.124], [4.234, 6.1, 6.201], [9.278, 8.811, 10.057], [0.974, 9.008, 11.446], [3.412, 8.829, 10.589], [2.195, 5.392, 9.988], [3.01, 3.944, 6.731], [10.464, 6.344, 6.88], [6.355, 4.455, 5.517], [4.367, 0.51, 7.294], [2.416, 7.029, 19.088], [0.389, 0.369, 9.644], [6.273, 6.458, 9.315], [2.219, 2.569, 7.043], [7.271, 3.165, 5.931], [0.391, 1.949, 9.285], [5.547, 7.872, 9.156], [9.401, 7.14, 5.874], [5.075, 1.674, 8.197], [5.504, 7.2, 19.102], [9.23, 10.017, 24.285], [9.809, 6.683, 18.97], [0.442, 9.867, 20.801], [5.73, 8.553, 22.892], [9.207, 5.682, 20.581], [2.23, 0.776, 22.705], [2.231, 3.301, 22.893], [7.481, 0.81, 24.661], [7.24, 8.502, 18.831], [9.206, 4.166, 19.136], [7.9, 7.162, 17.38], [7.48, 7.435, 23.181], [3.979, 6.061, 24.653], [7.54, 7.075, 20.819], [4.103, 3.2, 19.354], [2.231, 10.018, 24.286], [3.982, 8.869, 24.713], [9.228, 0.77, 22.702], [5.634, 0.498, 20.559], [7.155, 9.964, 17.446], [9.175, 9.204, 19.194], [9.305, 1.672, 19.213], [5.776, 4.269, 19.005], [7.522, 3.026, 19.287], [3.981, 0.811, 24.656], [2.231, 8.551, 22.894], [3.701, 1.092, 17.178], [5.731, 6.027, 22.7], [2.226, 5.676, 20.581], [3.98, 2.186, 23.186], [9.23, 3.296, 22.897], [5.731, 4.77, 24.282], [7.477, 3.62, 24.712], [3.979, 7.437, 23.183], [0.407, 3.084, 19.427], [7.479, 8.869, 24.708], [1.891, 4.386, 16.413], [3.94, 1.908, 20.939], [0.482, 3.618, 24.712], [7.465, 4.532, 20.813], [5.731, 10.019, 24.285], [9.232, 8.548, 22.894], [0.478, 6.059, 24.662], [9.076, 0.271, 20.572], [4.016, 4.631, 20.78], [9.234, 6.02, 22.701], [2.154, 0.407, 20.675], [2.225, 6.025, 22.703], [3.981, 3.62, 24.711], [0.631, 1.949, 21.084], [0.503, 8.32, 19.334], [0.48, 7.431, 23.187], [3.942, 9.776, 21.004], [5.848, 5.744, 20.542], [0.526, 4.586, 20.808], [0.481, 8.867, 24.713], [7.48, 6.062, 24.653], [5.714, 1.734, 18.926], [2.23, 4.769, 24.285], [7.479, 2.183, 23.187], [0.576, 7.166, 21.059], [2.289, 4.144, 18.922], [0.481, 2.183, 23.186], [5.73, 3.303, 22.891], [7.226, 9.798, 20.543], [10.434, 9.066, 14.476], [7.388, 1.816, 20.996], [5.733, 0.777, 22.704], [9.231, 4.768, 24.285], [0.478, 0.808, 24.657], [2.557, 7.803, 15.639], [5.517, 0.179, 16.897], [6.405, 3.926, 14.918], [4.716, 4.602, 14.729], [1.113, 0.037, 16.989], [9.627, 6.654, 16.866], [7.877, 2.764, 17.18], [3.818, 4.894, 16.394], [10.15, 4.771, 12.538], [7.968, 2.326, 12.396], [3.112, 1.449, 13.66], [1.248, 9.218, 15.56], [4.956, 6.568, 14.686], [6.123, 1.368, 15.638], [8.619, 1.073, 14.489], [2.01, 1.592, 19.007], [1.425, 2.535, 16.787], [7.77, 2.567, 15.4], [5.087, 8.962, 13.066], [4.895, 9.286, 15.874], [9.16, 3.705, 14.77], [3.959, 7.144, 21.107], [3.562, 3.011, 14.696], [4.056, 8.144, 14.452], [3.878, 8.333, 19.598], [5.175, 9.638, 18.86], [0.285, 8.101, 17.117], [1.187, 4.667, 14.622], [0.27, 5.166, 17.194]]}, "structure_after_r2SCAN": {"cell_angstrom": [10.5, 10.5, 30.0], "elements": "O Si O O O O O O O O O O O Si Si Si O O Si Si O O O O Si Si O Si Si O Si O Si O O O O Si O Si Si O O O Si O O O O O Si O O O O O O O Si O Si O Si O O Si Si Si Si O O O O Hf O O O Hf O O O Hf O O Hf O O Hf Hf O O Hf O O O O Hf O O O O Hf Hf O Hf O Hf Hf O Hf O O O Hf O O Hf O O Hf O O O Hf Hf O Hf O O O O Hf Hf O O Hf O O O O O Hf O O Nb O Nb O Nb O O O O Nb Nb O O O O O Nb O O O O O Nb Nb O O O O", "tags": "1001100011101111001100100000111001101100011111010110100111100001110011001211212221112211222111111221212222212112122211212211211122122112211122211111111111111111111111111111", "positions_angstrom": [[7.448, 10.111, 12.482], [8.002, 7.991, 6.173], [7.133, 3.147, 7.544], [7.887, 6.612, 9.637], [2.421, 6.546, 11.095], [8.863, 3.274, 5.636], [6.727, 7.056, 5.786], [1.797, 2.548, 8.623], [9.877, 0.172, 11.891], [2.808, 8.895, 18.912], [4.436, 4.818, 12.864], [3.029, 1.208, 6.709], [2.372, 1.894, 12.29], [5.899, 10.069, 12.092], [10.189, 4.1, 10.943], [2.531, 0.839, 17.196], [7.755, 9.486, 5.511], [6.931, 1.698, 5.287], [4.823, 4.564, 11.307], [2.448, 8.083, 11.571], [6.109, 5.636, 7.919], [7.339, 0.576, 7.647], [0.751, 4.918, 10.018], [2.779, 5.827, 8.525], [5.842, 5.8, 6.332], [6.678, 1.872, 8.414], [9.803, 2.257, 8.092], [6.895, 0.259, 6.089], [4.732, 9.104, 9.623], [2.794, 8.14, 13.164], [10.428, 9.772, 10.667], [10.271, 7.116, 8.304], [10.006, 3.238, 6.773], [2.776, 10.444, 14.413], [5.976, 3.427, 11.381], [5.298, 10.439, 6.091], [5.579, 5.788, 10.59], [7.495, 2.968, 11.081], [10.113, 4.796, 7.219], [2.876, 5.554, 6.925], [8.895, 7.682, 8.962], [7.311, 1.918, 9.874], [8.557, 4.141, 10.698], [5.741, 10.044, 10.48], [8.632, 0.65, 12.76], [10.556, 2.557, 10.64], [8.03, 8.326, 7.758], [3.441, 4.259, 10.509], [1.516, 6.285, 6.34], [5.11, 0.86, 12.669], [10.526, 4.585, 14.031], [4.183, 9.732, 8.256], [10.063, 5.98, 14.743], [0.881, 2.665, 6.124], [4.234, 6.1, 6.201], [9.28, 8.821, 10.039], [1.054, 8.815, 11.279], [3.525, 8.815, 10.63], [2.324, 5.357, 10.013], [3.01, 3.944, 6.731], [10.464, 6.344, 6.88], [6.355, 4.455, 5.517], [4.367, 0.51, 7.294], [2.896, 6.47, 18.851], [0.493, 0.284, 9.511], [6.301, 6.443, 9.309], [2.219, 2.569, 7.043], [7.271, 3.165, 5.931], [0.425, 1.877, 9.226], [5.556, 7.838, 9.122], [9.401, 7.14, 5.874], [5.075, 1.674, 8.197], [6.012, 6.68, 18.881], [9.697, 9.364, 24.034], [10.205, 6.209, 18.707], [0.904, 9.251, 20.564], [6.197, 7.901, 22.64], [9.697, 5.143, 20.316], [2.697, 0.124, 22.454], [2.698, 2.649, 22.642], [7.948, 0.158, 24.41], [7.686, 8.05, 18.509], [9.686, 3.648, 18.869], [8.328, 6.794, 17.072], [7.946, 6.782, 22.93], [4.446, 5.408, 24.401], [8.007, 6.469, 20.641], [4.569, 2.594, 19.05], [2.698, 9.366, 24.035], [4.448, 8.216, 24.461], [9.695, 0.118, 22.451], [6.108, -0.108, 20.33], [7.581, 9.596, 17.169], [9.64, 8.724, 18.905], [9.725, 1.141, 18.948], [6.23, 3.692, 18.748], [8.015, 2.502, 19.079], [4.448, 0.158, 24.405], [2.698, 7.899, 22.643], [4.145, 1.108, 17.143], [6.198, 5.375, 22.449], [2.715, 5.065, 20.308], [4.447, 1.533, 22.934], [9.697, 2.644, 22.645], [6.198, 4.118, 24.03], [7.944, 2.968, 24.46], [4.446, 6.784, 22.932], [0.848, 2.505, 19.153], [7.946, 8.216, 24.457], [2.318, 3.931, 16.205], [4.416, 1.276, 20.64], [0.949, 2.965, 24.46], [7.941, 3.954, 20.567], [6.198, 9.367, 24.034], [9.699, 7.895, 22.642], [0.945, 5.406, 24.41], [9.568, -0.271, 20.316], [4.485, 4.013, 20.521], [9.701, 5.368, 22.449], [2.613, -0.202, 20.432], [2.692, 5.372, 22.451], [4.448, 2.968, 24.46], [1.005, 1.306, 20.837], [0.972, 7.786, 19.077], [0.947, 6.779, 22.935], [4.429, 9.135, 20.784], [6.314, 5.161, 20.29], [1.01, 3.985, 20.539], [0.948, 8.215, 24.462], [7.947, 5.409, 24.402], [6.254, 1.138, 18.646], [2.697, 4.116, 24.033], [7.946, 1.531, 22.936], [1.027, 6.549, 20.792], [2.786, 3.598, 18.646], [0.948, 1.53, 22.934], [6.197, 2.65, 22.64], [7.704, 9.221, 20.293], [10.668, 8.776, 14.36], [7.842, 1.224, 20.761], [6.2, 0.124, 22.453], [9.698, 4.116, 24.034], [0.945, 0.156, 24.406], [3.04, 7.502, 15.471], [6.001, -0.021, 16.804], [6.675, 3.713, 14.807], [5.038, 4.532, 14.662], [1.766, -0.461, 16.721], [10.101, 6.328, 16.618], [8.266, 2.414, 16.98], [4.107, 4.866, 16.247], [10.393, 4.631, 12.439], [8.078, 2.158, 12.37], [3.487, 1.425, 13.498], [1.695, 8.908, 15.125], [5.533, 6.441, 14.593], [6.451, 1.133, 15.488], [8.889, 0.846, 14.352], [2.365, 0.998, 18.83], [1.626, 2.129, 16.779], [8.084, 2.371, 15.21], [5.346, 8.738, 12.834], [5.164, 9.176, 15.694], [9.483, 3.503, 14.658], [4.437, 6.517, 20.848], [3.822, 2.901, 14.725], [4.525, 7.96, 14.377], [4.355, 7.748, 19.359], [5.614, 9.118, 18.6], [0.777, 7.73, 16.864], [1.54, 4.235, 14.43], [0.743, 4.83, 16.907]]}, "run_times": ["melt and quench of 2 cells with the learned potential PET-MAD, 64 runs (172 atoms): 2,460 to 5,323 s each on 4 vCPUs (AMD EPYC, Intel Xeon).", "r²SCAN relaxation, 128 runs (172 atoms): 103 to 619 s each on 16 vCPUs (AMD EPYC, Intel Xeon).", "HSE06 single point, 4 runs (172 atoms): 422 to 573 s each on 16 vCPUs (AMD EPYC)."]}